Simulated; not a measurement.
{"formula": "Ca2AuSi3", "space_group": "Fmmm", "property": "plasma frequency and Fermi velocity", "method": {"name": "r²SCAN", "program": "The DFT code and BoltzTraP2 26.3.1", "known_error": "In our tests on 28 metals, its plasma frequencies missed the measured ones by 13% in the median and were mostly too high, most of all in the magnets Fe and FeSn, at 1.7 and 2.6 times the measured."}, "notes": ["BoltzTraP2 interpolated the bands from 152 irreducible k-points. The sums over the Fermi surface are at 300 K, without spin–orbit coupling. The plasma frequency is Drude's, unscreened. All electrons are taken to have one mean free path λ, which isn't calculated. Correlations that make electrons heavier are left out."], "values": {"plasma_frequency_eV": 2.03, "rms_fermi_velocity_1e5_m_per_s": 5.46, "resistivity_times_mean_free_path_1e-16_ohm_m2": 66.2, "lowest_plasma_frequency_eV": 1.63, "highest_plasma_frequency_eV": 2.39, "resistivity_times_mean_free_path_along_best_axis_1e-16_ohm_m2": 49.8, "resistivity_times_mean_free_path_along_worst_axis_1e-16_ohm_m2": 106}, "structure": {"cell": {"a": 8.216, "b": 8.71, "c": 14.238}, "sites": [["Ca", "8f", 0.25, 0.25, 0.25], ["Ca", "8h", 0, 0.2488, 0], ["Au", "8i", 0, 0, 0.3335], ["Si", "8i", 0, 0, 0.1635], ["Si", "16n", 0.2457, 0, 0.0816]], "relaxed_in": "r²SCAN", "starting_structure": "a calculated one from the Open Quantum Materials Database"}, "ground_state": {"method": "r²SCAN", "program": "dft", "energy_above_hull_meV_per_atom": 0, "magnetic_order": "none"}, "notes_on_the_results": {"notes": ["The plasma frequency is 2.39 eV along a, 2.00 along c and 1.63 along b, with a root mean square of 2.03. On their own k-mesh, these sums have 0.11 states per eV and atom at the Fermi level.", "The resistivity times λ is 49.8 × 10⁻¹⁶ Ω m² along a, 63.5 along c and 106 along b, with a harmonic mean of 66.2."]}, "run_times": {"this_property": ["r²SCAN single point with band energies, 3 runs (12 atoms, 192 k-points): from 10 s (bands at 62 k-points) to 16 s (bands at 152 k-points) on 16 vCPUs (AMD EPYC), summing to 40 s.", "BoltzTraP2, band interpolation and Boltzmann transport, 2 runs (12 atoms, 5 bands): 3 s (62 irreducible k-points) and 3 s (152 irreducible k-points) on 4 vCPUs (Intel Xeon).", "Together these used 11 vCPU-minutes."]}}